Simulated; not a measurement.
{"formula": "Ag2CdGeTeSe3", "space_group": "Cm", "property": "spin–orbit splittings at the band edges", "method": {"name": "r²SCAN with spin–orbit coupling", "program": "dft", "known_error": "In our tests on 11 semiconductors with no atom heavier than tellurium, r²SCAN's split-off energies were typically 5% under the measured ones (in Carrier and Wei, arXiv:cond-mat/0403409), while its gaps are usually too narrow, and its spin splittings have had only one test against measurement (Sakano et al., arXiv:1205.3005)."}, "notes": ["The bands, and so the gap, were made self-consistent with spin–orbit coupling, with no atom moved.", "Coordinates of k are in the reciprocal axes of the conventional cell.", "The remaining notes are on the crystal's structure and ground state.", "The ground state's two gaps alone don't show whether spin–orbit coupling has inverted the bands.", "r²SCAN+rVV10 puts Cu's and Ag's filled d levels too high, so such a compound's gap is typically 0.6 to 1.1 eV too narrow, and can close."], "caution": "Some of these results are doubtful; see the notes after them.", "structure": {"cell": {"a": 8.529, "b": 8.358, "c": 7.38, "beta": 124.12}, "sites": [["Ag", "4b", 0, 0.2287, 0], ["Cd", "2a", 0.4705, 0, 0.4801], ["Ge", "2a", 0.9653, 0, 0.4816], ["Te", "2a", 0.3313, 0, 0.7476], ["Se", "2a", 0.8499, 0, 0.7087], ["Se", "4b", 0.3644, 0.2721, 0.2451]], "relaxed_in": "r²SCAN+rVV10", "starting_structure": "a calculated one from the Open Quantum Materials Database"}, "values": {"r²SCAN_gap_without_the_coupling_eV": 0.2, "r²SCAN_gap_with_the_coupling_eV": 0.16, "valence_top_at": "near k = (0, 0.01, 0)", "conduction_bottom_at": "near k = (0, 0.01, 0)", "valence_spin_splitting_meV": 21, "valence_spin_splitting_coefficient_α_eV_Å": 1.5, "conduction_spin_splitting_meV": 20, "conduction_spin_splitting_coefficient_α_eV_Å": 1.5}, "ground_state": {"method": "r²SCAN+rVV10", "program": "dft", "energy_above_hull_meV_per_atom": 40, "magnetic_order": "none"}, "notes_on_the_results": {"notes": ["r²SCAN's gap with the coupling, 0.16 eV, is well under HSE06's with spin–orbit coupling, 0.62, which can make the spin splittings many times too large.", "Without the coupling, the valence edge at Γ has three levels within 436 meV. With it, the second pair of levels there lies 239 meV lower than the first, and the third 561 meV lower. The closest fit to one threefold level has a split-off energy of 309 meV. That doesn't count as a value, since levels so far apart may be unrelated, and fit by chance.", "Without the coupling, the conduction edge isn't a threefold level that lies clear of the other bands, so it gets no split-off energy.", "Spins at the valence edge: the band's two branches lie 21 meV apart. The edge lies 0.022 Å⁻¹ from Γ, where time reversal makes them meet, and 5.7 meV higher than the band there. Near Γ they part by 2αk, with a linear coefficient α of 1.48 eV Å along [0 1 0], 0.55 roughly along [1 0 −3], and next to nothing at right angles to both. The spins keep mostly to one axis, roughly along [0 0 1]. Their component along it makes up 93% of their squared length, with each direction of k weighted by its splitting squared. By the same measure, Rashba's pattern makes up 75%. But the spin–orbit field that splits the branches keeps less to one axis than the spins do, since they follow it more fully along some axes than along others. The field's share, which is the largest α² over the sum of α² along α's three principal axes, is 88%, and counts as the overall share.", "Spins at the conduction edge: the band's two branches lie 20 meV apart. The edge lies 0.007 Å⁻¹ from Γ, where time reversal makes them meet, and 5.2 meV lower than the band there. Near Γ they part by 2αk, with a linear coefficient α of 1.48 eV Å along [0 1 0], 0.49 along [1 0 −3], and next to nothing at right angles to both. The spins keep mostly to one axis, roughly along [0 0 1]. Their component along it makes up 91% of their squared length, with each direction of k weighted by its splitting squared. By the same measure, Rashba's pattern makes up 78%."]}, "run_times": {"this_property": ["r²SCAN single point, 2 runs (8 atoms): 15 s (45 k-points) and 33 s (180 k-points) on 4 vCPUs (Intel Xeon).", "r²SCAN single point with band energies (8 atoms, 96 k-points, bands at 194 k-points): 19 s on 16 vCPUs (AMD EPYC).", "r²SCAN single point with band energies, 2 runs (8 atoms, 96 k-points, bands at 5 k-points): 17 to 19 s each on 4 vCPUs (Intel Xeon).", "r²SCAN+SOC single point with band energies (8 atoms, 75 k-points, with a search for the band edges over many further k-points): 72 s on 16 vCPUs (AMD EPYC).", "Together these used 30 vCPU-minutes."]}}